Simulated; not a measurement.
{"formula": "Ba3B6O11(OH)2", "space_group": "Pc", "property": "lattice thermal conductivity", "of": {"temperature_K": 600}, "method": {"name": "the phonons' Boltzmann equation with three-phonon, four-phonon and isotope scattering, and wave-like tunnelling between branches, on forces from r²SCAN", "program": "The DFT code, phono3py 4.13 and FourPhonon 1.3, with our own scripts for the force constants", "known_error": "In our test of r²SCAN near 300 K on 7 crystals with such strongly damped phonons, it was typically a factor of 1.4 from the measured value, and mostly too low. None of those was a metal or a magnet, or held hydrogen."}, "notes": ["The conductivity is a mean over directions, for the perfect lattice as it is at 0 K, whether or not that survives to this temperature.", "The force constants were fitted to the forces in 142 randomly displaced supercells, with Born charges found by perturbation theory with r²SCAN.", "The strongest bonds set the cubic forces' share, which says little of a loosely held atom.", "The carriers' medians are weighted by the heat that each mode carries, and that of the free path needn't be the product of the other two. These medians follow whichever modes still carry the heat, so more scattering can raise them.", "Branches are counted from the lowest at each wavevector.", "The phonons' mesh has 105 wavevectors, and a listed mode's share of the heat is that of all its equivalent wavevectors together. The modes nearest Γ also stand for the longer waves that the mesh misses, so their shares, and those of the lowest frequencies, depend on the mesh. The four-phonon rates are sampled at random, so the lifetime and share of a mode that is scattered mostly that way can be far off.", "Tunnelling between branches is in the conductivity, and is left out of the shares of the heat and of the medians.", "Hydrogen's zero-point motion is large, and its effect on the force constants is left out. In our test, r²SCAN gave LiH 1.5 times its measured conductivity, and NaH 3 times a pressed pellet's.", "An element's sites are numbered in the order in which the structure lists them.", "Wavevectors q are in the reciprocal axes of the conventional cell.", "The remaining notes are on the crystal's structure and ground state.", "The gap in r²SCAN is typically 20 to 30% too narrow, by our tests."], "caution": "Some of these results are doubtful; see the notes after them.", "structure": {"cell": {"a": 6.97, "b": 7.031, "c": 11.327, "beta": 90.2}, "sites": [["Ba", "2a", 0, 0.1451, 0], ["Ba", "2a", 0.2991, 0.2489, 0.673], ["Ba", "2a", 0.6217, 0.2318, 0.2899], ["H", "2a", 0.6217, 0.0653, 0.5855], ["H", "2a", 0.8641, 0.3762, 0.8223], ["B", "2a", 0.1699, 0.2573, 0.2894], ["B", "2a", 0.3118, 0.4958, 0.9304], ["B", "2a", 0.4893, 0.185, 0.9715], ["B", "2a", 0.6519, 0.4942, 0.0293], ["B", "2a", 0.8049, 0.2598, 0.6633], ["B", "2a", 0.9773, 0.3542, 0.4713], ["O", "2a", 0.0181, 0.2283, 0.3667], ["O", "2a", 0.1398, 0.4782, 0.5], ["O", "2a", 0.2106, 0.1375, 0.2011], ["O", "2a", 0.2852, 0.4189, 0.3098], ["O", "2a", 0.346, 0.2884, 0.9129], ["O", "2a", 0.4758, 0.4167, 0.4868], ["O", "2a", 0.494, 0.0041, 0.4645], ["O", "2a", 0.6261, 0.2838, 0.0374], ["O", "2a", 0.6713, 0.0932, 0.6664], ["O", "2a", 0.702, 0.4391, 0.6474], ["O", "2a", 0.8082, 0.4692, 0.4442], ["O", "2a", 0.9079, 0.2651, 0.7778], ["O", "2a", 0.9426, 0.2223, 0.5685]], "relaxed_in": "r²SCAN", "starting_structure": "a measured one from the Crystallography Open Database"}, "values": {"conductivity_W_per_m_K": 1.2, "conductivity_by_axis_W_per_m_K": null, "isotopically_pure_conductivity_W_per_m_K": 1.2, "conductivity_in_100_nm_grains_W_per_m_K": 1.1, "frequency_below_which_heat_is_carried_in_100_nm_grains_cm-1": {"50%": 102, "90%": 657}, "percent_of_heat_by_the_lowest_three_branches_in_100_nm_grains": 42, "lattice_thermal_diffusivity_mm2_per_s": 0.42, "isochoric_heat_capacity_MJ_per_m3_K": 2.85, "heat_carriers": {"median_free_path_nm": 1.9, "median_speed_km_per_s": 2.7, "median_lifetime_ps": 0.9, "percent_of_heat_capacity_that_carries_half_the_heat": 1.3}, "frequency_below_which_heat_is_carried_cm-1": {"50%": 75, "90%": 655}, "percent_of_heat_by_frequency_cm-1": {"0 to 100": 53, "100 to 200": 5, "200 to 300": 10, "300 to 400": 3, "400 to 500": 3, "500 to 600": 8, "600 to 700": 14, "over 700": 4}, "percent_of_heat_by_branch": {"1": 14, "2": 25, "3": 7, "4": 2, "5": 1, "6": 1, "7 to 144": 51}, "modes_that_carry_the_most_heat": [{"branch": 2, "at": "q = (1/7, 0, 0)", "equivalent_wavevectors": 2, "frequency_cm-1": 21, "speed_km_per_s": 3.0, "lifetime_ps": 18, "percent_of_heat": 6.2}, {"branch": 1, "at": "q = (1/7, 0, 0)", "equivalent_wavevectors": 2, "frequency_cm-1": 19, "speed_km_per_s": 3.0, "lifetime_ps": 11, "percent_of_heat": 3.7}, {"branch": 3, "at": "q = (0, 1/5, 0)", "equivalent_wavevectors": 2, "frequency_cm-1": 52, "speed_km_per_s": 4.3, "lifetime_ps": 3.2, "percent_of_heat": 3.6}, {"branch": 2, "at": "q = (0, 1/5, 0)", "equivalent_wavevectors": 2, "frequency_cm-1": 31, "speed_km_per_s": 3.0, "lifetime_ps": 6.1, "percent_of_heat": 3.4}, {"branch": 2, "at": "q = (0, 0, 1/3)", "equivalent_wavevectors": 2, "frequency_cm-1": 28, "speed_km_per_s": 2.5, "lifetime_ps": 6.2, "percent_of_heat": 2.7}, {"branch": 2, "at": "q = (1/7, 1/5, 0)", "equivalent_wavevectors": 4, "frequency_cm-1": 39, "speed_km_per_s": 2.8, "lifetime_ps": 3.7, "percent_of_heat": 2.6}, {"branch": 1, "at": "q = (1/7, 1/5, 0)", "equivalent_wavevectors": 4, "frequency_cm-1": 31, "speed_km_per_s": 2.4, "lifetime_ps": 3.9, "percent_of_heat": 2.2}, {"branch": 3, "at": "q = (1/7, 0, 0)", "equivalent_wavevectors": 2, "frequency_cm-1": 43, "speed_km_per_s": 5.3, "lifetime_ps": 2.0, "percent_of_heat": 2.1}], "heat_capacity_weighted_anharmonic_linewidth_percent_of_frequency": 7.5, "that_linewidth_without_four_phonon_scattering_percent": 3.8, "cubic_forces_at_classical_thermal_displacements_percent_of_harmonic": 18, "four_phonon_percent_of_heat_carrying_phonons_scattering": 27, "tunnelling_percent_of_conductivity": 59}, "ground_state": {"method": "r²SCAN", "program": "dft", "energy_above_hull_meV_per_atom": 0, "magnetic_order": "none"}, "notes_on_the_results": {"notes": ["The values by direction aren't settled, since the mesh of phonons is too coarse for them.", "The conductivity would be 22% higher without four-phonon scattering, and unchanged in the relaxation-time approximation.", "Our own correction for the longest sound waves, which phono3py's mesh samples poorly, gives 5% of the conductivity.", "The grains' walls are taken to scatter every phonon. The conductivity in grains includes 0.70 W/(m K) of tunnelling, which was calculated again with the walls' scattering added to the modes' widths.", "Tunnelling isn't calculated again for the mean values without four-phonon scattering and with one isotope of each element, but is held at 0.70 W/(m K).", "By the fitted force constants, the lowest optical mode at Γ is 54 cm⁻¹, moving the atoms mostly along a, with 77% of its kinetic energy on Ba (53% on Ba1 and 13% on Ba3) and 19% on O; and the lowest mode of the waves that double the cell, at q = (0, 1/2, 0), is 32 cm⁻¹, with 70% of its kinetic energy on Ba (32% on Ba1 and 28% on Ba2) and 23% on O. Under 40 cm⁻¹ the fit can be off by tens of cm⁻¹, and can hide a weak instability. A mode can be low because its atoms are heavy, so these shares needn't show which atom is held most loosely.", "At 600 K its phonons are strongly damped. Heat then also shifts their frequencies, which is left out, and can change the value by a third or more.", "A separate calculation of its harmonic spectrum, by frozen waves, found no imaginary mode at its own wavevectors."]}, "run_times": {"this_property": ["Drawing of randomly displaced supercells: 12 s on 4 vCPUs (AMD EPYC).", "r²SCAN single point, 146 runs: from 10 s (144 atoms, 2 k-points) to 2.1 min (240 atoms, 4 k-points) on 16 vCPUs, summing to 76 min.", "r²SCAN DFPT permittivity and Born charges with their ground state (48 atoms, 18 k-points, further k-points of its own for the field's response): 39 s on 16 vCPUs (Intel Xeon).", "phono3py and FourPhonon, phonon Boltzmann transport with three-phonon scattering and randomly sampled four-phonon processes, after a fit of force constants to given forces (48 atoms, 105 three-phonon q-points): 78 min on 16 vCPUs (Intel Xeon).", "Together these used 41 vCPU-hours."]}}